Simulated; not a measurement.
{"formula": "PtZn6Ga12", "space_group": "R-3", "property": "Bader charges", "method": {"name": "r²SCAN, with Bader's analysis of the density", "program": "our DFT code", "known_error": "In our tests on over 100 crystals, our DFT code's and VASP's mean charges of an element differed by 0.01 e in the median, and by about 0.3 e at most, in perchlorates, where our DFT code's match a calculation with all the electrons."}, "notes": ["Sites are numbered by element in the order of the structure's list, and are given only where an element's atoms differ by 0.05 e or more.", "A Bader charge is not an oxidation state: in a salt it's usually smaller, and in an alloy it also counts how the atoms share the space.", "Our own script averages the atoms' charges, and gives any maximum of the density on a bond between two like atoms of a non-metal or metalloid to those atoms.", "Electrons between the atoms, as in an electride, count as an atom's unless the density has a maximum there.", "The values leave out spin–orbit coupling."], "values": {"mean_charges_e": {"Pt": -1.05, "Zn": 0.05, "Ga": 0.06}, "charges_of_unlike_sites_e": {"Ga1": -0.04, "Ga2": 0.16}, "mean_basin_volumes_Å3": {"Pt": 24.5, "Zn": 15.6, "Ga": 17.7}}, "structure": {"cell": {"a": 10.613, "c": 10.169}, "sites": [["Pt", "3a", 0, 0, 0], ["Zn", "18f", 0.0342, 0.1586, 0.6872], ["Ga", "18f", 0.0571, 0.2675, 0.4332], ["Ga", "18f", 0.0638, 0.2539, 0.9277]], "relaxed_in": "r²SCAN", "starting_structure": "a calculated one from the Alexandria database"}, "ground_state": {"method": "r²SCAN", "program": "our DFT code", "energy_above_hull_meV_per_atom": 85, "magnetic_order": "none"}, "run_times": {"this_property": ["Our DFT code, r²SCAN single point with Bader charges (19 atoms, 275 k-points): 42 s on 16 vCPUs (Intel Xeon)."]}}